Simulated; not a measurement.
{"formula": "Na2S", "space_group": "Fm-3m", "property": "point defect", "of": {"defect": "F on S's site"}, "method": {"name": "DD-RSH-CAM supercell at one k-point, with the atoms held where r²SCAN left them after a search in PBEsol, and corrected for its size", "program": "VASP 6.6.1, with our DFT code for the band gap and the permittivities, and pydefect 0.10.1 for the correction", "known_error": "Seventeen donors' levels were 0.19 eV from measured ones on average, but the six deeper than 0.1 eV were 0.4 off and the worst 1.7."}, "notes": ["Charges from +1 to −1 were calculated, in a supercell of 48 atoms whose images lie 11.3 Å apart. There, at one mean-value k-point, away from Γ, VASP relaxed twelve defect structures with PBEsol, and then, with r²SCAN, the best at each charge that the defect held. A relaxation stops, often at its first step in the second functional, once it is predicted to gain under 4 meV more in the first or 8 meV in the second, and that gain is counted. One that runs out of steps may have up to 50 meV left. The size correction (after Kumagai and Oba) uses a static permittivity of 6.2.", "The remaining notes are on the crystal's structure and ground state.", "The gap in r²SCAN is typically 20 to 30% too narrow, by our tests."], "caution": "Some of these results are doubtful; see the notes after them.", "structure": {"cell": {"a": 6.509}, "sites": [["Na", "8c", 0.25, 0.25, 0.25], ["S", "4a", 0, 0, 0]], "relaxed_in": "r²SCAN", "starting_structure": "a measured one from the Crystallography Open Database"}, "values": {"host_band_gap_eV": 4.94, "stable_charges": [1, 0, -1], "transition_levels": [{"charges": "+1/0", "above_valence_band_eV": 3.87, "below_conduction_band_eV": 1.07}, {"charges": "0/-1", "above_valence_band_eV": 4.56, "below_conduction_band_eV": 0.39}]}, "ground_state": {"method": "r²SCAN", "program": "our DFT code", "energy_above_hull_meV_per_atom": 0, "magnetic_order": "none"}, "notes_on_the_results": {"notes": ["VASP then ran DD-RSH-CAM on three of the defect's structures and on the perfect cell, with the atoms held. Those are the states that were stable in r²SCAN or might become so, and the hybrid hasn't tested any other charge. The valence-band top is the perfect cell's highest level, moved by r²SCAN's step from its k-point to the true top, and the gap of 4.9 eV is DD-RSH-CAM's by our DFT code. DD-RSH-CAM's share of exact exchange falls from 100% at short range to 31% at long range, which is the inverse of the crystal's electronic permittivity, and is half way between at 0.4 Å.", "As the Fermi level rises through the gap, the defect's charge goes from +1 to 0, then −1. (+1/0) lies 3.87 eV above the valence-band top and 1.07 eV below the conduction-band bottom. (0/−1) lies 4.56 eV above the valence-band top and 0.39 eV below the conduction-band bottom.", "Counting from the valence-band top, the study from r²SCAN's energies, in HSE06's gap of 3.5 eV, has (+1/0) at 2.93 eV. That puts (+1/0) 0.60 eV below HSE06's conduction-band bottom.", "At a charge of +1, it has 4 Na at 2.32 Å, where S had 8 Na at 2.82 Å (of which 4 Na are now 3.75 to 3.78 Å away), and lies 0.9 Å off the site. At a charge of 0, with one unpaired electron, it has 4 Na at 2.23 Å, where S had 8 Na at 2.82 Å (of which 4 Na are now 3.93 Å away), and lies 1.4 Å off the site. At a charge of −1, it has 4 Na at 2.21 Å, where S had 8 Na at 2.82 Å (of which 4 Na are now 4.39 Å away), and lies 2.1 Å off the site.", "At a charge of −1 it has moved so far that it is really an interstitial beside a vacancy. Only the nearest neighbours are listed, so longer bonds may be left out.", "The remaining notes are on the crystal's structure and ground state.", "Learned potentials relaxed some other structures of this formula and put them higher, and DFT didn't calculate them, so one may still be lower."]}, "run_times": {"this_property": ["Our DFT code, r²SCAN DFPT permittivity and Born charges with their ground state (3 atoms, 5×5×5 k-mesh, further k-points of its own for the field's response): 9 s on 4 vCPUs (AMD EPYC).", "Our DFT code, RPA@r²SCAN dielectric matrix at one q-point with its ground state (3 atoms, 2×2×2 k-mesh, 619 empty bands, 150 eV screening cutoff): 5 s on 4 vCPUs (AMD EPYC).", "Our DFT code, DD-RSH-CAM single point (3 atoms, 4×4×4 k-mesh): 5 s on 16 vCPUs (AMD EPYC).", "Our DFT code, DD-RSH-CAM's screened stand-in single point with band energies (3 atoms, 4×4×4 k-mesh, bands at 1 k-point): 6 s on 16 vCPUs (AMD EPYC).", "Our DFT code, r²SCAN single point (3 atoms, 5×5×5 k-mesh): 5 s on 4 vCPUs (AMD EPYC).", "Our DFT code, HSE06 single point with band energies (3 atoms, 4×4×4 k-mesh, bands at 1 k-point): 8 s on 16 vCPUs (AMD EPYC).", "Our DFT code, r²SCAN single point with band energies (3 atoms, 7×7×7 k-mesh, bands at 4 k-points): 5 s on 4 vCPUs (AMD EPYC).", "Our DFT code, r²SCAN DFPT Γ-point phonons, permittivity and Born charges with their ground state (3 atoms, 5×5×5 k-mesh, further k-points of its own for the field's response): 16 s on 4 vCPUs (Intel Xeon).", "pydefect, finite-size charge corrections, 13 runs: 2 to 4 s each on 4 vCPUs, summing to 38 s.", "Its runs, timed or not, include those on the perfect crystal, and the semilocal search for the defect's structures."]}}